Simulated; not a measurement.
{"formula": "TiSn3O8", "space_group": "Immm", "property": "a calculation that gave no result", "of": {"calculation": "a search for hops in a learned potential", "settings": {"ion": "O", "by": "interstitial"}}, "method": {"name": "a search for hops in a learned potential, for the crystal as relaxed in r²SCAN", "program": "UPET 0.3.1, and the DFT code"}, "notes": ["The remaining notes are on the crystal's structure and ground state.", "The gap in r²SCAN is typically 20 to 30% too narrow, by our tests."], "structure": {"cell": {"a": 6.291, "b": 6.669, "c": 6.681}, "sites": [["Ti", "2a", 0, 0, 0], ["Sn", "2b", 0, 0.5, 0.5], ["Sn", "4f", 0.2492, 0.5, 0], ["O", "4g", 0, 0.2997, 0], ["O", "4h", 0, 0.1964, 0.5], ["O", "8m", 0.2392, 0, 0.1906]], "relaxed_in": "r²SCAN", "starting_structure": "an ordered model of a disordered alloy, made by putting other elements into a structure from the Materials Project or the Crystallography Open Database and relaxing it with the learned potential PET-OMat"}, "ground_state": {"method": "r²SCAN", "program": "dft", "energy_above_hull_meV_per_atom": 28, "magnetic_order": "none"}, "notes_on_the_results": {"notes": ["No barrier is given for interstitial O, since the search in the learned potential failed to reach the saddle of a hop that may decide the barrier, and a second search, in PET-OMat, gave no sound path either. So DFT had no sound path to calculate. The search ran in the learned potential PET-MAD, in a supercell of 48 atoms that repeats every 9.2 Å, with the crystal's lattice held. The interstitial and its saddles were then relaxed again in a cell of 288 atoms (15.7 Å), whose energies are given. The potential has no notion of charge. The interstitial can rest in several forms. Form A is at (0.43, 0.22, 0.41), with 1 Ti at 2.02 Å, 1 Sn at 2.07 Å and 1 O at 1.46 Å. Form B, which is 0.10 eV higher, is at (0.33, 0.37, 0.32), with 1 Ti at 1.88 Å and 1 O at 1.47 Å. Form C, which is 0.79 eV higher, is a pair of O atoms 1.50 Å apart that share one O2 site. Energies are counted from the interstitial's lowest form. The interstitial's lowest hops are one from form B to form B, in which 2 atoms move together, by 1.00 and 1.00 Å, with its saddle at 0.41 eV; one from form A to form A, of 0.74 Å, at 0.44 eV; one from form A to form B, of 1.93 Å along ⟨111⟩, at 0.74 eV; one from form B to form B, in which 2 atoms move together, by 1.93 and 1.93 Å, at 0.76 eV; one from form A to form C, in which 3 atoms move together, by 2.38, 2.26 and 0.76 Å, at 0.80 eV. Of 40 candidate hops, 14 were followed to a saddle. As the potential relaxes them, without DFT, the hops that it followed to a saddle cross the crystal along a at 0.86 eV, which is at best an upper limit. That figure doesn't count as a value. Halfway along, and roughly relaxed by the potential in the smaller cell, one hop whose saddle wasn't reached lies at 0.80 eV. The search broke down there, so that is no result. Its band had its highest image at 2.44 eV when given up, which is no result either. The search was then repeated with PET-OMat as the potential. As the potential relaxes them, without DFT, the hops that it followed to a saddle cross the crystal in all three directions at 0.50 eV, which is at best an upper limit. That figure doesn't count as a value. Halfway along, and roughly relaxed by the potential in the smaller cell, 2 hops whose saddles weren't reached lie at 0.02 eV and 0.18 eV. The search broke down there, so that is no result. One of their bands had its highest image at 11.42 eV when given up, which is no result either. Every barrier, place, length and energy here, but the perfect crystal's, comes from structures that the learned potential relaxed and DFT didn't. Fixed settings of the search for hops, unless a run says otherwise: BFGS relaxes the defect's forms to 0.015 eV/Å or for 150 steps, whichever comes first. A band starts with 5 to 9 images between its ends, and has springs of 1 eV/Å² and the improved tangent. FIRE moves it to 0.3 eV/Å or for 25 steps, and then, with its top image climbing and looser limits for the others, to 0.04 eV/Å or for 80 steps. A band that passes a resting place is split there. A top image that hasn't settled is then moved on its own, by BFGS. A hop is given up if its ends relax to other places, if over 0.12 eV/Å is left on its top image, or if an atom jumps over 2.2 Å between images. In a larger cell BFGS relaxes each form and saddle to 0.01 eV/Å or for 110 steps, with a saddle kept from moving along its band. Any band still running 120 minutes into the search is stopped, and so is any relaxation at 180 minutes. Within one search, any second potential only recalculates the energies, with no atom moved, and its figures aren't given here.", "In hindsight, the atoms don't move in step in the hops whose moves are 1.93 and 1.93 Å; and 2.38, 2.26 and 0.76 Å, though they're said to move together. At the top of each path, at least one of them has under a third of the fastest one's pace, for the length of its move."]}, "run_times": {"this_calculation": ["The learned potential PET-MAD, relaxations and nudged elastic bands for an interstitial's hops (49 atoms, at least 14 paths, minima and saddles relaxed again with 289 atoms): 61 min on 16 vCPUs (AMD EPYC).", "The learned potential PET-OMat, relaxations and nudged elastic bands for an interstitial's hops (49 atoms, at least 14 paths, minima and saddles relaxed again with 289 atoms): 35 min on 16 vCPUs (AMD EPYC).", "Together these used 25 vCPU-hours."]}}